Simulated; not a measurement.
{"formula": "La6PdAu2C", "space_group": "P2_1/c", "property": "electric field gradients and quadrupole couplings", "method": {"name": "r²SCAN", "program": "our DFT code", "known_error": "These runs use's own PAW data, which differ from the ground state's."}, "notes": ["The gradients are for atoms at rest. Vzz is the tensor's principal value of largest size. A coupling is the size of eQVzz/h, for the isotope's tabulated quadrupole moment Q (Stone, IAEA, INDC(NDS)-0833, 2021). A site's number counts its element's sites in the structure's order.", "Spin–orbit coupling is left out, which can move the gradients at and beside Au. In our tests it moved some heavy elements' by next to nothing, and Bi's in Bi₂Se₃ by over half."], "caution": "Some of these results are doubtful; see the notes after them.", "structure": {"cell": {"a": 7.061, "b": 7.737, "c": 12.72, "beta": 123.04}, "sites": [["La", "4e", 0.1398, 0.0365, 0.267], ["La", "4e", 0.2645, 0.6736, 0.0669], ["La", "4e", 0.3953, 0.207, 0.0588], ["Pd", "2a", 0, 0, 0], ["Au", "4e", 0.3072, 0.0942, 0.7604], ["C", "2d", 0.5, 0, 0.5]], "relaxed_in": "r²SCAN", "starting_structure": "a calculated one from the Alexandria database"}, "values": {"sites": {"La1": {"Vzz_1e21_V_per_m2": -15.6, "asymmetry": 0.76, "isotope": "139La", "quadrupole_coupling_size_MHz": 77.6, "highest_NQR_line_MHz": 15.6}, "La2": {"Vzz_1e21_V_per_m2": -15.3, "asymmetry": 0.18, "isotope": "139La", "quadrupole_coupling_size_MHz": 76.2, "highest_NQR_line_MHz": 16.3}, "La3": {"Vzz_1e21_V_per_m2": -18.0, "asymmetry": 0.45, "isotope": "139La", "quadrupole_coupling_size_MHz": 89.4, "highest_NQR_line_MHz": 18.8}, "Pd": {"Vzz_1e21_V_per_m2": -1.29, "asymmetry": 0.86, "isotope": "105Pd", "quadrupole_coupling_size_MHz": 20.5, "highest_NQR_line_MHz": 5.56}, "Au": {"Vzz_1e21_V_per_m2": 15.8, "asymmetry": 0.94, "Vzz_axis": "at 54° to its shortest bond (to La)", "isotope": "197Au", "quadrupole_coupling_size_MHz": 209, "highest_NQR_line_MHz": 119}, "C": {"Vzz_1e21_V_per_m2": 0.46, "asymmetry": 0.75}}}, "ground_state": {"method": "r²SCAN", "program": "our DFT code", "energy_above_hull_meV_per_atom": 47, "magnetic_order": "none"}, "notes_on_the_results": {"notes": ["By Löwdin's projections in our DFT code, Au's d orbitals hold 9.55 electrons, and dxy + dx²−y² − (dxz + dyz)/2 − dz² is +0.02, with z along the axis of Vzz. These counts move charge from anions to cations, so they compare only between sites with like neighbours, and to about 0.03 electron. A positive imbalance makes Vzz more positive, but uneven p orbitals, which aren't counted, often outweigh it.", "The gradient at Pd is what is left of large parts that cancel. In our repeats of gradients over 0.3 × 10²¹ V/m² that passed our other checks, our DFT code's and VASP's sizes differed by over a quarter at 3 of 36 sites of Pd.", "The gradient at Au is less sure than the known error says. Those of linear gold(I) were 11 to 38% too small, and those of square-planar gold(III) up to 1.9 mm/s off, most of all where the measured one is near zero.", "At La1, La2, La3, Pd and C, a coarser mesh of k-points may change the gradient by up to a quarter, or by 0.04 × 10²¹ V/m² where it is small.", "Where the asymmetry is near 1, Vzz's sign and axis say little."]}, "run_times": {"this_property": ["Our DFT code, r²SCAN single point with electric field gradients (20 atoms, 336 k-points): 49 s on 16 vCPUs (Intel Xeon).", "Our DFT code, r²SCAN single point with electric field gradients on a coarser k-mesh as a check (20 atoms, 168 k-points): 4.0 min on 4 vCPUs (Intel Xeon).", "Our DFT code, r²SCAN single point (20 atoms, 168 k-points): 52 s on 16 vCPUs (Intel Xeon).", "Together these used 43 vCPU-minutes."]}}